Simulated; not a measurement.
{"formula": "Cs2Mn3Cl8", "space_group": "C2/m", "property": "band gap", "method": {"name": "HSE06, without phonons or spin–orbit coupling", "program": "dft"}, "notes": ["Whether the gap is direct is judged in the zone of the magnetic cell, which is twice as large as the crystal's primitive cell and folds its bands.", "Excitations within a partly filled d shell can absorb light far below this gap.", "The remaining notes are on the crystal's structure and ground state.", "r²SCAN+U+rVV10 can choose the wrong magnetic order, or give one to a crystal that really has none."], "structure": {"cell": {"a": 16.378, "b": 7.595, "c": 6.577, "beta": 106.64}, "sites": [["Cs", "4i", 0.2617, 0, 0.8284], ["Mn", "2a", 0, 0, 0], ["Mn", "4h", 0, 0.2601, 0.5], ["Cl", "4i", 0.0898, 0, 0.3937], ["Cl", "4i", 0.4009, 0, 0.5446], ["Cl", "8j", 0.0861, 0.2323, 0.8829]], "relaxed_in": "r²SCAN+U+rVV10 (U = 1.7 eV on Mn)", "starting_structure": "a calculated one from the Alexandria database"}, "values": {"band_gap_eV": 4.86, "gap_type": "indirect", "least_direct_gap_eV": 4.96, "sizes_of_the_largest_moments_within_atomic_spheres_μB": {"Mn": 4.5}}, "ground_state": {"method": "r²SCAN+U+rVV10", "program": "dft", "energy_above_hull_meV_per_atom": 65, "band_gap_eV": 4.07, "magnetic_order": "antiferromagnetic"}, "notes_on_the_results": {"on_the_method": {"known_error": "We have no test on such salts of divalent manganese, and in our tests on ten ionic halides without moments, to which it gave 4 to 6 eV, HSE06 was 1.1 to 2.6 eV narrower than the measured band gap."}}, "run_times": {"this_property": ["HSE06 single point with band energies (26 atoms, 8 k-points, bands at 4 k-points, spin-polarised): 56 s on 32 vCPUs (Intel Xeon)."]}}